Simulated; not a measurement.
{"formula": "Co2Pd9Pt", "space_group": "P4/mmm", "property": "magnetic ground state among collinear orders", "method": {"name": "r²SCAN", "program": "dft", "known_error": "On metals of V to Ni other than oxides and halides in our tests, it told rightly whether a magnet has a net moment or is an antiferromagnet in 82 of 96, made strong magnets' net moments 14% too large on average, and gave moments to 13 of 22 that have no magnetic order. Its competing phases and elements may have used any of our builds. Put on one zero, their energies agreed within 0.13 meV per atom in nine of ten, but about one magnetic run in fifty ended in another state."}, "notes": ["The moments are spins alone, and a site's is that within a sphere whose radius is about 0.4 of its atom's shortest bond.", "A label such as Pd1 counts that element's sites, in the structure's order.", "The values with spin–orbit coupling rest on a further run, with no atom moved and the spins started along c. All the others leave it out.", "Moments that are too large can reverse the polarisation's sign, as they do in iron.", "r²SCAN puts the magnetic metals Cr, Fe and Co too low in energy beside many of their compounds, so one that has been made can seem unstable, most of all where that element is among its competing phases.", "In our tests r²SCAN made most magnetic metals' net moments too large, a few by over half. A weak moment can be several times too large, and even a large one may not be real."], "caution": "Some of these results are doubtful; see the notes after them.", "values": {"magnetic_order": "ferromagnetic", "kind_of_order_is_decided_in_this_method": true, "net_moment_μB_per_formula_unit": 7.5, "magnetisation_T": 0.5, "site_moments_μB": {"Co": 2.32, "Pd1": 0.22, "Pd2": 0.36, "Pd3": 0.36, "Pd4": 0.33, "Pt": 0.22}, "spin_polarisation_at_fermi_level_percent": -57, "with_spin_orbit": {"sizes_of_spin_moments_μB": {"Co": 2.32, "Pd": {"from": 0.24, "to": 0.36}, "Pt": 0.24}, "net_spin_moment_μB_per_formula_unit": 7.5}, "without_it_on_the_same_k_points": {"sizes_of_spin_moments_μB": {"Co": 2.32, "Pd": 0.35, "Pt": 0.28}, "net_spin_moment_μB_per_formula_unit": 7.75}, "list_of_orders": [{"order": "parallel spins", "energy_meV_per_magnetic_atom": 0}, {"order": "spins opposed in none of the Co–Co pairs at 3.86 Å, none at 5.46 Å and all at 7.79 Å", "energy_meV_per_magnetic_atom": 21}, {"order": "spins opposed in 1/5 of the Co–Co pairs at 3.86 Å, half at 5.46 Å and none at 7.79 Å", "energy_meV_per_magnetic_atom": 48}, {"order": "spins opposed in 1/5 of the Co–Co pairs at 3.86 Å, 3/8 at 5.46 Å and none at 7.79 Å", "energy_meV_per_magnetic_atom": 50}, {"order": "spins opposed in all of the Co–Co pairs at 3.86 Å, none at 5.46 Å and none at 7.79 Å", "energy_meV_per_magnetic_atom": 123}]}, "structure": {"cell": {"a": 3.865, "c": 11.655}, "sites": [["Co", "2g", 0, 0, 0.3344], ["Pd", "1c", 0.5, 0.5, 0], ["Pd", "2e", 0, 0.5, 0.5], ["Pd", "2h", 0.5, 0.5, 0.3368], ["Pd", "4i", 0, 0.5, 0.1731], ["Pt", "1a", 0, 0, 0]], "relaxed_in": "r²SCAN", "starting_structure": "a calculated one from the Alexandria database"}, "ground_state": {"method": "r²SCAN", "program": "dft", "energy_above_hull_meV_per_atom": 31}, "notes_on_the_results": {"notes": ["By their coarse meshes of k-points, the list's energies can be several meV off.", "The polarisation is averaged over about 0.1 eV, and is negative since it favours the minority spin.", "This is the lowest state found from 15 collinear starts. The list's distances and energies, per Co, are from rougher runs with fewer k-points, on the structure relaxed from parallel spins. With the two compared states relaxed and with the full k-points, the best other state lies 13.2 meV per Co higher. The list leaves out further states, from +52 up."]}}